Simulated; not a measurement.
{"formula": "FeNi", "space_group": "Pmma", "property": "magnetic ground state among collinear orders", "method": {"name": "r²SCAN", "program": "dft", "known_error": "On metals of V to Ni other than oxides and halides in our tests, it told rightly whether a magnet has a net moment or is an antiferromagnet in 82 of 96, made strong magnets' net moments 14% too large on average, and gave moments to 13 of 22 that have no magnetic order. Its competing phases and elements may have used one too. Put on one zero, their energies agreed within 0.13 meV per atom in nine of ten, but about one magnetic run in fifty ended in another state."}, "notes": ["The moments are spins alone, and a site's is that within a sphere whose radius is about 0.4 of its atom's shortest bond.", "Moments that are too large can reverse the polarisation's sign, as they do in iron.", "r²SCAN puts the magnetic metals Cr, Fe and Co too low in energy beside many of their compounds, so one that has been made can seem unstable, most of all where that element is among its competing phases.", "In our tests r²SCAN made most magnetic metals' net moments too large, a few by over half. A weak moment can be several times too large, and even a large one may not be real."], "caution": "Some of these results are doubtful; see the notes after them.", "structure": {"cell": {"a": 4.162, "b": 2.497, "c": 4.333}, "sites": [["Fe", "2e", 0.25, 0, 0.1881], ["Ni", "2f", 0.25, 0.5, 0.6799]], "relaxed_in": "r²SCAN", "starting_structure": "a calculated one from the Alexandria database"}, "values": {"magnetic_order": "ferromagnetic", "kind_of_order_is_decided_in_this_method": true, "net_moment_μB_per_formula_unit": 3.61, "magnetisation_T": 1.87, "site_moments_μB": {"Fe": 3.02, "Ni": 0.78}, "spin_polarisation_at_fermi_level_percent": -47, "list_of_orders": [{"order": "parallel spins", "energy_meV_per_magnetic_atom": 0}, {"order": "spins opposed in none of the Fe–Fe pairs at 2.50 Å, all at 2.64 Å, none at 3.41 Å and all at 4.33 Å", "energy_meV_per_magnetic_atom": 78}, {"order": "spins opposed in half of the Fe–Fe pairs at 2.50 Å, none at 2.64 Å, none at 3.41 Å and none at 4.33 Å", "energy_meV_per_magnetic_atom": 105}, {"order": "spins opposed in none of the Fe–Fe pairs at 2.50 Å, none at 2.64 Å, all at 3.41 Å and all at 4.33 Å", "energy_meV_per_magnetic_atom": 114}, {"order": "spins opposed in all of the Fe–Fe pairs at 2.50 Å, all at 2.64 Å, all at 3.41 Å and none at 4.33 Å", "energy_meV_per_magnetic_atom": 162}]}, "measured": ["Measured on Fe0.5Ni0.5 (alloy, Fm-3m): ordered moment 2.6 μB (for Fe, neutron diffraction and magnetometry).", "Measured on Fe0.5Ni0.5 (alloy, Fm-3m): ordered moment 0.78 μB (single crystal, for Ni, 300 K, disordered, neutron scattering).", "Measured on FeNi (alloy, Fm-3m): ordered moment 2.6 μB (for Fe, neutron diffuse scattering).", "Measured on Fe0.5Ni0.5 (alloy, Fm-3m): ordered moment 0.67 μB (for Ni, neutron diffraction and magnetometry).", "Measured on Fe50Ni50 (Fm-3m): saturation magnetisation 1.6 T (300 K, saturation flux density, quasi-static).", "Measured on Ni50Fe50 (Fm-3m): saturation magnetisation 1.6 T (nominal composition, typical value).", "Measured on Fe0.5Ni0.5 (alloy, Fm-3m): saturation moment per atom 1.65 μB (magnetisation).", "Measured on FeNi (alloy, Fm-3m): saturation moment per atom 1.64 μB (magnetic induction)."], "ground_state": {"method": "r²SCAN", "program": "dft", "energy_above_hull_meV_per_atom": 40}, "notes_on_the_results": {"notes": ["By their coarse meshes of k-points, the list's energies can be several meV off.", "The polarisation is averaged over about 0.1 eV, and is negative since it favours the minority spin.", "The crystal lies 40 meV per atom above another structure of this formula, a measured one (COD 9010017) in space group P4/mmm.", "This is the lowest state found from 15 collinear starts. The list's distances and energies, per Fe or Ni atom, are from rougher runs with fewer k-points, on the structure relaxed from parallel spins. With the two compared states relaxed and with the full k-points, the best other state lies 75 meV per Fe or Ni atom higher. The list leaves out further states, from +119 up."]}}